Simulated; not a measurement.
{"formula": "Ti2VAl3", "space_group": "Cmmm", "property": "surface energy and work function", "of": {"face": "(1 1 0)", "termination": "half a plane of V, with Al at 0.62 Å beneath it as cut"}, "method": {"name": "r²SCAN on a slab", "program": "dft", "known_error": "In our r²SCAN tests on four faces of Fe and Ni, work functions were 0.25 to 1.0 eV too low, and Fe's mean surface energy matched measurement; other magnets' are untested."}, "notes": ["The slab was started in the crystal's magnetic order, and no other was tried at the face.", "The surface stress is rough: in our test on one face of a metal, it went from 0.8 to 1.9 N/m with the mesh and the thickness.", "The moments are sizes, for each element's outermost atoms, however deep those lie. Each is within a sphere whose radius is about 0.4 of its atom's shortest bond, so a change in that bond at the face changes the value by that alone.", "The cut leaves half of one plane on each side, and a face that ends in a whole plane can have very different values.", "The cut breaks 16.0 Ti–Al (2.82 Å), 16.0 V–Al (2.80 to 2.82 Å), 12.0 Al–Al (2.78 to 2.80 Å), 8.0 Ti–V (2.75 Å) and 4.0 Ti–Ti (2.86 Å) bonds per nm², for the two new faces together.", "The slab is bare and stoichiometric. A learned potential (PET-OMat) chose its cut and starting positions, from which r²SCAN relaxed it. A reconstruction may have been missed, and no other thickness was tried.", "The remaining notes are on the crystal's structure and ground state.", "r²SCAN can give a metal moments that are too large, or that the real one lacks, and can choose the wrong order."], "structure": {"cell": {"a": 3.957, "b": 11.754, "c": 4.031}, "sites": [["Ti", "4i", 0, 0.3378, 0], ["V", "2a", 0, 0, 0], ["Al", "2c", 0.5, 0, 0.5], ["Al", "4j", 0, 0.1657, 0.5]], "relaxed_in": "r²SCAN", "starting_structure": "a calculated one from the Alexandria database", "slab": {"atoms": 72, "thickness_A": 11.3, "surface_cell": {"a": 8.06, "b": 12.4, "gamma": 90.0}}}, "values": {"surface_energy_J_per_m2": 2.07, "work_function_eV": 3.88, "tensile_surface_stress_averaged_over_directions_N_per_m": 0.9, "outer_atoms_move_out_from_slab_middle_A": {"V": -0.24}, "moment_within_spheres_of_topmost_atoms_μB": {"V": 2.4, "Ti": {"least": 0.6, "greatest": 0.98}}, "their_moment_within_spheres_in_the_crystal_μB": {"V": 1.54, "Ti": 0.72}}, "ground_state": {"method": "r²SCAN", "program": "dft", "energy_above_hull_meV_per_atom": 7, "magnetic_order": "antiferromagnetic"}, "notes_on_the_results": {"notes": ["Another cut of this face gives 2.08 J/m², as the mean of its two sides.", "Another cut of this face gives 2.06 J/m², as the mean of its two sides."]}, "run_times": {"this_property": ["The learned potential PET-OMat, first guess at the structure, which DFT may not use (12 atoms): 11 s on 4 vCPUs (AMD EPYC).", "The learned potential PET-OMat, screening and relaxations of candidate slabs, 3 runs (at most 96 atoms): from 40 s (1 face) to 94 s (13 faces) on 16 vCPUs (Intel Xeon), summing to 3.4 min.", "r²SCAN relaxation in a fixed cell, 5 runs (spin-polarised, cell with vacuum): from 17 s (24 atoms, 50 k-points, 4 steps) to 2.0 min (36 atoms, 25 k-points, 5 steps) on 16 vCPUs, summing to 6.1 min.", "r²SCAN single point, 9 runs (spin-polarised): from 17 s (24 atoms, 98 k-points, cell with vacuum) to 5.4 min (36 atoms, 64 k-points, cell with vacuum) on 16 vCPUs, summing to 13 min.", "Together these used 6.1 vCPU-hours.", "These runs were for 5 cuts of its faces together."]}}